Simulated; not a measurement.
{"formula": "Li3Ca2US6", "space_group": "C2/m", "property": "band gap", "method": {"name": "HSE06, without phonons or spin–orbit coupling", "program": "dft", "known_error": "We have no test on such magnets, and in our tests on four magnetic dioxides of actinides HSE06 missed the measured gap by 0.3 eV on average."}, "notes": ["Whether the gap is direct is judged in the zone of the magnetic cell, which is twice as large as the crystal's primitive cell and folds its bands.", "Spin–orbit coupling, which is left out, splits a partly filled f shell, and may change this gap markedly.", "The remaining notes are on the crystal's structure and ground state.", "A partly filled 5f shell has several states in r²SCAN, and a calculation can end in one that is up to 0.1 eV per atom above the lowest, with another gap and another ranking of the magnetic orders.", "The ground state's moments on uranium are the spins alone, without the orbital moments that spin–orbit coupling brings. The real moments on uranium, and their order, may be quite different, or they may vanish.", "r²SCAN puts the filled 5f levels of uranium too high and the empty ones too low, so the real gap may be much wider than r²SCAN's.", "r²SCAN can choose the wrong magnetic order, or give one to a crystal that really has none."], "structure": {"cell": {"a": 6.814, "b": 11.907, "c": 6.536, "beta": 109.8}, "sites": [["Li", "2a", 0, 0, 0], ["Li", "4g", 0, 0.3507, 0], ["Ca", "4h", 0, 0.1683, 0.5], ["U", "2d", 0, 0.5, 0.5], ["S", "4i", 0.2636, 0, 0.7444], ["S", "8j", 0.2367, 0.3444, 0.7511]], "relaxed_in": "r²SCAN", "starting_structure": "a calculated one from the Alexandria database"}, "values": {"band_gap_eV": 2.97, "gap_type": "direct", "least_direct_gap_eV": 2.97, "band_gap_with_spin_orbit_eV": null}, "ground_state": {"method": "r²SCAN", "program": "dft", "energy_above_hull_meV_per_atom": 0, "band_gap_eV": 1.53, "band_gap_with_spin_orbit_eV": 1.28, "magnetic_order": "antiferromagnetic"}, "notes_on_the_results": {"notes": ["HSE06 with spin–orbit coupling isn't set up here for magnets. The change that the coupling makes in r²SCAN would leave a gap of 2.72 eV, but what it does to this partly filled shell there needn't hold in HSE06."]}, "run_times": {"this_property": ["HSE06 single point with band energies, 2 runs (24 atoms, 18 k-points, bands at 6 k-points, spin-polarised): 5.4 to 14 min each on 16 vCPUs.", "PBEsol+U single point, 2 runs (24 atoms, 9 k-points, spin-polarised): 25 to 44 s each on 4 vCPUs (Intel Xeon).", "PBEsol+U search for the lowest filling of the orbitals (24 atoms, 9 k-points, spin-polarised, light settings): 17 s on 4 vCPUs (Intel Xeon).", "Together these used 5.4 vCPU-hours."]}}